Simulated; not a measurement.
{"formula": "Zr2CuAg", "space_group": "Pmma", "property": "electric field gradients and quadrupole couplings", "method": {"name": "r²SCAN", "program": "dft", "known_error": "In our tests on 74 crystals, 83 quadrupole couplings of various elements lay typically 10% from the measured ones, and within 25% four times in five, though small ones can be far off."}, "notes": ["The gradients are for atoms at rest. Vzz is the tensor's principal value of largest size. A coupling is the size of eQVzz/h, for the isotope's tabulated quadrupole moment Q (Stone, IAEA, INDC(NDS)-0833, 2021). A site's number counts its element's sites in the structure's order."], "caution": "Some of these results are doubtful; see the notes after them.", "structure": {"cell": {"a": 4.824, "b": 4.806, "c": 6.473}, "sites": [["Zr", "2e", 0.25, 0, 0.1541], ["Zr", "2f", 0.25, 0.5, 0.851], ["Cu", "2e", 0.25, 0, 0.609], ["Ag", "2f", 0.25, 0.5, 0.396]], "relaxed_in": "r²SCAN", "starting_structure": "a calculated one from the Open Quantum Materials Database"}, "values": {"sites": {"Zr1": {"Vzz_1e21_V_per_m2": 4.93, "asymmetry": 0.18, "isotope": "91Zr", "quadrupole_coupling_size_MHz": 21.0, "highest_NQR_line_MHz": 6.26}, "Zr2": {"Vzz_1e21_V_per_m2": 4.62, "asymmetry": 0.25, "isotope": "91Zr", "quadrupole_coupling_size_MHz": 19.7, "highest_NQR_line_MHz": 5.83}, "Cu": {"Vzz_1e21_V_per_m2": -1.08, "asymmetry": 0.19, "Vzz_axis": "along c (towards a neighbouring Zr)", "isotope": "63Cu", "quadrupole_coupling_size_MHz": 5.76, "highest_NQR_line_MHz": 2.9}, "Ag": {"Vzz_1e21_V_per_m2": -2.63, "asymmetry": 0.34}}}, "ground_state": {"method": "r²SCAN", "program": "dft", "energy_above_hull_meV_per_atom": 54, "magnetic_order": "none"}, "notes_on_the_results": {"notes": ["By Löwdin's projections, Cu's d orbitals hold 9.71 electrons, and dxy + dx²−y² − (dxz + dyz)/2 − dz² is +0.02, with z along the axis of Vzz. These counts move charge from anions to cations, so they compare only between sites with like neighbours, and to about 0.03 electron. A positive imbalance makes Vzz more positive, but uneven p orbitals, which aren't counted, often outweigh it.", "At Zr1, Zr2 and Ag, a coarser mesh of k-points may change the gradient by up to a quarter, or by 0.04 × 10²¹ V/m² where it is small."]}, "run_times": {"this_property": ["r²SCAN single point with electric field gradients, 2 runs (8 atoms): 17 s (1,260 k-points) and 28 s (2,592 k-points) on 16 vCPUs (Intel Xeon).", "r²SCAN single point (8 atoms, 576 k-points): 45 s on 4 vCPUs (Intel Xeon).", "Together these used 15 vCPU-minutes."]}}